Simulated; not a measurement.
{"formula": "Fe14CoGe", "space_group": "Cmmm", "property": "magnetocrystalline anisotropy and orbital moments", "method": {"name": "r²SCAN with spin–orbit coupling, in the projected form, by second variation, summed by tetrahedra, without the spins' canting", "program": "dft", "known_error": "On 20 ferromagnetic metals in our tests, given their measured structures and orders, it had the measured easy direction for 16 and the anisotropy constant within a factor of two for 10, but another order can reverse its sign. r²SCAN has no unique form for spins that can tilt. On 60 random magnets with small cells, in the DFT code but with smearing, older PAW data and coarser k-meshes, the spin–orbit part in its multicollinear form, which we trust less, differed from the projected form's by a median of 21%, and had the other sign for 6."}, "notes": ["The anisotropy field is 2K/M, the magnetic hardness is √(K/μ₀M²), and the bound on the energy product is for a coercivity as large as that field.", "The anisotropy is for 0 K, and includes the dipolar energy. We haven't tested the orbital moments against measurements.", "An element's sites are numbered as they come in the structure.", "The remaining notes are on the crystal's structure and ground state.", "r²SCAN puts the magnetic metals Cr, Fe and Co too low in energy beside many of their compounds, so one that has been made can seem unstable, most of all where that element is among its competing phases.", "r²SCAN can give a metal moments that are too large, or that the real one lacks, and can choose the wrong order."], "values": {"anisotropy_constant_MJ_per_m3": 0.48, "anisotropy_energy_meV_per_magnetic_atom": 0.037, "easy_axis": "c", "hard_axis": "b", "direction_is_clear_of_the_k_point_error": true, "anisotropy_field_T": 0.5, "magnetic_hardness_parameter": 0.32, "bound_on_the_energy_product_kJ_per_m3": 752, "spin_magnetisation_T": 2.38, "orbital_moments_μB": {"spins along c": {"Fe1": 0.049, "Fe2": 0.047, "Fe3": 0.05, "Fe4": 0.05, "Fe5": 0.05, "Fe6": 0.051, "Co": 0.072}, "spins along a": {"Fe1": 0.049, "Fe2": 0.048, "Fe3": 0.047, "Fe4": 0.053, "Fe5": 0.048, "Fe6": 0.05, "Co": 0.071}}}, "structure": {"cell": {"a": 5.793, "b": 8.069, "c": 8.069}, "sites": [["Fe", "2a", 0, 0, 0], ["Fe", "2b", 0.5, 0, 0], ["Fe", "4e", 0.25, 0.25, 0], ["Fe", "4f", 0.25, 0.25, 0.5], ["Fe", "8n", 0, 0.247, 0.2508], ["Fe", "8o", 0.2568, 0, 0.2483], ["Co", "2c", 0.5, 0, 0.5], ["Ge", "2d", 0, 0, 0.5]], "relaxed_in": "r²SCAN", "starting_structure": "a calculated one from the Alexandria database"}, "ground_state": {"method": "r²SCAN", "program": "dft", "energy_above_hull_meV_per_atom": 14, "magnetic_order": "ferromagnetic"}, "notes_on_the_results": {"notes": ["Spin–orbit coupling is added to the collinear state by second variation. In r²SCAN the spin moments within atomic spheres are Fe1 2.82, Fe2 2.69, Fe3 2.80, Fe4 2.73, Fe5 2.76, Fe6 2.77, Co 1.99, Ge −0.10 μB. The magnetic atoms are taken to be those of Fe1, Fe2, Fe3, Fe4, Fe5, Fe6 and Co.", "The easiest direction is c. Spins along a cost 0.0374 meV per magnetic atom more, and along b, the hardest, 0.0438. The barrier between the first two is K = 0.48 MJ/m³, to within about 0.04 from the k-points and how they are summed.", "In meV per magnetic atom, the energy along a less that along c is made of +0.0337 from spin–orbit coupling in second variation with smearing, +0.0059 from removing the smearing and −0.0022 from the dipolar fields between the atoms (without a sample's shape). Half the change in each element's spin–orbit energy is Fe +0.0421, Co −0.0100, Ge +0.0011. That splits what two elements cause together equally between them, and would add up to the first part if second order were exact.", "Orbital moments are means over a site's atoms, projected on orthogonalised (Löwdin) atomic orbitals, in second variation, and positive where parallel to the atom's spin.", "The dipolar part is summed over the spin density of the run without spin–orbit coupling. It leaves out each atom's field on itself, taking an atom to be all the points that lie nearest to it. With touching spheres as the atoms, it would be −0.0021 meV per magnetic atom, in place of −0.0022.", "In its projected form, r²SCAN sees the spin density only along the direction that is being tested, so a tilt of the spins away from that direction has no exchange field. Symmetry lets the spins cant when they lie along some of these directions. The projected form leaves out the energy of that canting, which can exceed the whole anisotropy, and reverse its sign.", "The finest k-mesh has 2,048 points. The directions' energies are summed on it by tetrahedra, which have no smearing but converge more slowly with the k-mesh. The density, the spin and orbital moments and the elements' shares have a Gaussian smearing of 0.1 eV. The PAW data and the cutoff, of 561 eV, are the defaults of the DFT code."]}, "run_times": {"this_property": ["r²SCAN single point (16 atoms, 256 k-points, spin-polarised): 36 s on 8 vCPUs (Intel Xeon).", "NumPy and SciPy, dipolar sum over the spin density: 6 s on 8 vCPUs (Intel Xeon).", "r²SCAN single point with force-theorem magnetic anisotropy, continued from the converged state (16 atoms, 256 k-points, 2,048-point k-mesh for the non-self-consistent bands, spin-polarised): 8.9 min on 8 vCPUs (Intel Xeon).", "Together these used 77 vCPU-minutes."]}}